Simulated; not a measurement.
{"formula": "KTmCdBr6", "space_group": "P-31c", "property": "band gap", "method": {"name": "HSE06, without phonons or spin–orbit coupling", "program": "our DFT code"}, "notes": ["Real 4f levels can lie within the gap, and absorb light below it.", "The remaining notes are on the crystal's structure and ground state.", "Tm is calculated as trivalent, with its 4f electrons held in the core, so their moment and levels are left out. Its PAW file is pslibrary's, regenerated with an added f projector that was set by agreement with VASP.", "Tm's empty 4f level may really lie below the conduction band, and narrow the gap."], "structure": {"cell": {"a": 7.121, "c": 13.839}, "sites": [["K", "2b", 0, 0, 0], ["Tm", "2c", "1/3", "2/3", 0.25], ["Cd", "2d", "2/3", "1/3", 0.25], ["Br", "12i", 0.0024, 0.3706, 0.1344]], "relaxed_in": "r²SCAN+rVV10", "starting_structure": "a calculated one from the Alexandria database"}, "values": {"band_gap_eV": 4.73, "gap_type": "direct", "valence_top_at": "Γ", "conduction_bottom_at": "Γ", "least_direct_gap_eV": 4.73}, "ground_state": {"method": "r²SCAN+rVV10", "program": "our DFT code", "energy_above_hull_meV_per_atom": 21, "band_gap_eV": 4.06, "magnetic_order_without_4f_moments": "none"}, "notes_on_the_results": {"on_the_method": {"known_error": "In our tests on ten ionic halides to which it gave 4 to 6 eV, HSE06 was 1.1 to 2.6 eV narrower than the measured band gap."}}, "run_times": {"this_property": ["Our DFT code, HSE06 single point with band energies (18 atoms, 12 k-points, bands at 4 k-points): 3.8 min on 16 vCPUs (Intel Xeon)."]}}